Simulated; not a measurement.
{"formula": "CuRhS2", "space_group": "R-3m", "property": "Seebeck coefficient against doping and temperature", "of": {"carriers": "holes"}, "method": {"name": "Boltzmann equation at a constant relaxation time, on r²SCAN's bands with spin–orbit coupling", "program": "The DFT code and BoltzTraP2 26.3.1", "known_error": "In our tests on 18 doped crystals with gaps under 1 eV in r²SCAN, it missed 76 measured coefficients by 24 μV/K in the median, and nine in ten by under 100."}, "notes": ["BoltzTraP2 interpolated the bands from 529 k-points that symmetry leaves distinct, and misses further points near the edges by about 1 meV.", "Each mass is that of one parabolic band with as many holes and the same conductivity or Seebeck coefficient. Those are of the holes alone, and count the undoped crystal's own among them.", "The values without an axis are for grains of all orientations side by side.", "While one sign of carrier conducts, the coefficient depends on how the relaxation time changes with energy, and not on its length. The second set of values has scattering in proportion to the density of states, which in doped crystals missed measurements by more, nearly always falling short, and sometimes had the wrong sign.", "Doping only moves the Fermi level in the static crystal's bands, which is crude at 10²¹ per cm³. Phonon drag and polarons are left out, and whether the crystal can be so doped or so heated isn't calculated.", "The remaining notes are on the crystal's structure and ground state.", "r²SCAN puts Cu's and Ag's filled d levels too high, so such a compound's gap is typically 0.6 to 1.1 eV too narrow, and can close."], "caution": "Some of these results are doubtful; see the notes after them.", "structure": {"cell": {"a": 3.55, "c": 19.954}, "sites": [["Cu", "3a", 0, 0, 0], ["Rh", "3b", 0, 0, 0.5], ["S", "6c", 0, 0, 0.1068]], "relaxed_in": "r²SCAN", "starting_structure": "a calculated one from the Alexandria database"}, "values": {"net_doping_per_cm3": [1e+18, 1e+19, 1e+20, 1e+21], "seebeck_coefficient_microvolt_per_K": {"300 K": [708, 510, 312, 117], "600 K": [748, 573, 375, 179], "900 K": [-189, 472, 412, 217]}, "seebeck_coefficient_with_scattering_by_density_of_states_microvolt_per_K": {"300 K": [705, 507, 310, 112], "600 K": [618, 555, 358, 157], "900 K": [-467, 114, 377, 184]}, "seebeck_coefficient_by_axis_microvolt_per_K": {"a": {"300 K": [706, 508, 309, 115], "600 K": [740, 573, 375, 181], "900 K": [-262, 444, 418, 225]}, "c": {"300 K": [710, 512, 314, 119], "600 K": [754, 574, 375, 178], "900 K": [-90, 501, 406, 209]}}, "conductivity_over_relaxation_time_1e18_per_ohm_m_s": {"300 K": [0.019, 0.19, 1.9, 20], "600 K": [0.02, 0.2, 2.0, 20], "900 K": [0.14, 0.22, 2.0, 19]}, "conductivity_over_relaxation_time_by_axis_1e18_per_ohm_m_s": {"a": {"300 K": [0.014, 0.14, 1.4, 14], "600 K": [0.015, 0.14, 1.4, 14], "900 K": [0.12, 0.17, 1.4, 14]}, "c": {"300 K": [0.03, 0.3, 3.0, 31], "600 K": [0.031, 0.31, 3.1, 32], "900 K": [0.18, 0.34, 3.0, 30]}}, "undoped_seebeck_coefficient_microvolt_per_K": {"600 K": -457, "900 K": -314}, "undoped_seebeck_coefficient_with_scattering_by_density_of_states_microvolt_per_K": {"600 K": -725, "900 K": -488}, "undoped_seebeck_coefficient_by_axis_microvolt_per_K": {"a": {"600 K": -533, "900 K": -370}, "c": {"600 K": -347, "900 K": -232}}, "undoped_conductivity_over_relaxation_time_1e18_per_ohm_m_s": {"600 K": 0.0055, "900 K": 0.16}, "undoped_conductivity_over_relaxation_time_by_axis_1e18_per_ohm_m_s": {"a": {"600 K": 0.0049, "900 K": 0.14}, "c": {"600 K": 0.0068, "900 K": 0.2}}, "undoped_carriers_of_each_sign_per_cm3": {"600 K": 5.9e+16, "900 K": 1.8e+18}, "fermi_level_below_the_valence_band_top_eV": {"300 K": [-0.16, -0.1, -0.03, 0.05], "600 K": [-0.35, -0.23, -0.11, 0.03], "900 K": [-0.5, -0.38, -0.21, 0.0]}, "conductivity_mass_in_electron_masses": {"300 K": [1.5, 1.5, 1.5, 1.4], "600 K": [1.4, 1.4, 1.4, 1.4], "900 K": [1.4, 1.4, 1.4, 1.4]}, "seebeck_mass_in_electron_masses": {"300 K": [5.3, 5.3, 5.2, 4.4], "600 K": [4.3, 4.3, 4.3, 4.0], "900 K": [3.9, 3.9, 3.9, 3.7]}, "highest_power_factor_over_relaxation_time_1e10_W_per_m_K2_s": {"300 K": 29, "600 K": 65, "900 K": 91}, "doping_at_that_power_factor_per_cm3": {"300 K": 5e+20, "600 K": 1e+21, "900 K": 1e+21}, "seebeck_coefficient_at_that_power_factor_microvolt_per_K": {"300 K": 167, "600 K": 179, "900 K": 217}, "gap_of_these_bands_eV": 0.88}, "ground_state": {"method": "r²SCAN", "program": "dft", "energy_above_hull_meV_per_atom": 47, "magnetic_order": "none"}, "notes_on_the_results": {"notes": ["The undoped crystal's own electrons and holes change the coefficient by 10 μV/K or more up to 10¹⁸ per cm³ at 600 K and up to 10¹⁹ at 900 K, and the second set's often at heavier doping and lower temperature too. Those values, of which some even have their sign reversed, hang on the gap, and on giving electrons and holes the same relaxation time. r²SCAN usually makes a gap too narrow. HSE06 gives these bands a gap of 1.65 eV.", "The bands have a gap of 0.88 eV, against a gap of 0.89 eV without spin–orbit coupling.", "Within 0.3 eV of their top, the valence bands have maxima at a point near k = (0.16, 0.01, 1.18) (2 valleys) and at a point near k = (0.12, 0.01, 1.48) (one valley, 0.13 eV lower). Here k is in the reciprocal axes of the conventional cell. Valleys with a barrier of under 15 meV between them count as one.", "The undoped values hang on the gap, and the coefficient above all on the assumption that electrons and holes have the same relaxation time. At 600 K they hold only for a perfect crystal, since a real one's defects can outnumber so few carriers. At 300 K the gap is too wide for the sums to give them.", "The highest power factor is sought among the dopings of 10¹⁷ to 10²¹ per cm³ that give the coefficient the carriers' own sign, and leave the Fermi level within 0.5 eV of the gap. At 600 and 900 K it is still rising at one of those limits."]}, "run_times": {"this_property": ["r²SCAN+SOC single point with band energies (4 atoms, 196 k-points, bands at 66 k-points): 15 s on 4 vCPUs (Intel Xeon).", "r²SCAN+SOC single point with band energies, 2 runs (4 atoms, 196 k-points): 12 s (bands at 261 k-points) and 14 s (bands at 242 k-points) on 16 vCPUs (Intel Xeon).", "BoltzTraP2, band interpolation and Boltzmann transport (4 atoms, 5 bands, 529 irreducible k-points): 9 s on 4 vCPUs (AMD EPYC).", "BoltzTraP2, band interpolation and search for valleys (4 atoms, 5 bands, 529 irreducible k-points): 7 s on 4 vCPUs (AMD EPYC).", "Together these used 9.0 vCPU-minutes."]}}